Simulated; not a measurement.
{"formula": "Sc6InSi2", "space_group": "Immm", "property": "orbital make-up of the electronic states", "method": {"name": "r²SCAN, with Löwdin's projections of the states", "program": "our DFT code", "known_error": "In our tests on 61 crystals, our DFT code and VASP agreed within 0.05 eV on a centre and 1 point on a share nine times in ten, but another choice of orbitals often changes a share by 10 to 60% of itself, and typically moves a centre by 0.1 eV, or by 0.3 for an early metal's d and 0.7 for a metal's p."}, "notes": ["Our DFT code projects the states on free atoms' orbitals, made orthogonal by Löwdin's method, and our own script averages over energy, so counts and shares are approximate.", "A shell's centre is the mean energy of the middle 80% of its filled states, over all its element's atoms, and its marks are the means around their 10% and 90% points. Its count includes its share of the bonds, so a formally empty shell has one too.", "Energies are from the Fermi level, and states are counted down to −17 eV. A shell may have gaps between its marks, so its centre is a mean and needn't be a level. Weight in a distant band can pull a mark far out, and the centre too.", "Densities of states are of both spins, and are converged to about 5%, except beside narrow peaks and in dips. Those at the Fermi level are averaged over about 0.1 eV, so beside a steep edge they take in its tail.", "The rest of the states lies in shells that aren't named, such as most elements' outer s, or in no orbital, as between the atoms. Most metals' empty p shells aren't projected on, so their neighbours' counts and shares take in part of that weight.", "The d shell of Sc is wide enough to take in part of the neighbours' states, so its weight in the filled states and at the Fermi level can be too high.", "These states are calculated without spin–orbit coupling, which would split In 5p."], "caution": "The crystal's structure or ground state is in some doubt; see the notes after the results.", "values": {"filled_shells": {"Sc 3d": {"electrons_per_atom": 1.8, "centre_eV": -1.37, "lower_mark_eV": -4.4, "upper_mark_eV": -0.2}, "In 5s": {"electrons_per_atom": 1.3, "centre_eV": -5.9, "lower_mark_eV": -7.2, "upper_mark_eV": -3.3}, "In 5p": {"electrons_per_atom": 2.9, "centre_eV": -2.02, "lower_mark_eV": -4.3, "upper_mark_eV": -1.0}, "Si 3p": {"electrons_per_atom": 3.3, "centre_eV": -2.86, "lower_mark_eV": -5.4, "upper_mark_eV": -1.3}}, "states_at_the_fermi_level_per_eV_per_atom": 0.68, "mean_states_per_eV_per_atom_in_ranges_from_the_fermi_level": {"−1.5 to 0 eV": 0.74, "−0.3 to 0 eV": 0.72, "0 to 0.3 eV": 0.82, "0 to 1.5 eV": 0.99}, "shares_at_the_fermi_level_percent": {"Sc 3d": 85, "Si 3p": 4, "In 5p": 2, "the rest": 9}, "states_at_the_fermi_level_per_eV_per_atom_of_its_element": {"Sc 3d": 0.87, "In 5s": 0.009, "In 5p": 0.12, "Si 3p": 0.12}}, "structure": {"cell": {"a": 8.834, "b": 8.815, "c": 9.864}, "sites": [["Sc", "8l", 0, 0.2976, 0.3213], ["Sc", "8m", 0.2058, 0, 0.2447], ["Sc", "8n", 0.1899, 0.2822, 0], ["In", "2a", 0, 0, 0], ["In", "2c", 0.5, 0.5, 0], ["Si", "4e", 0.3538, 0, 0], ["Si", "4j", 0.5, 0, 0.3791]], "relaxed_in": "r²SCAN", "starting_structure": "a calculated one from the Alexandria database"}, "ground_state": {"method": "r²SCAN", "program": "our DFT code", "energy_above_hull_meV_per_atom": 40, "magnetic_order": "ferromagnetic", "kind_of_order_is_decided_in_this_method": false}, "notes_on_the_results": {"notes": ["Within 1.5 eV of the Fermi level the density of states, per eV and atom and averaged over about 0.1 eV, is highest (1.15) at +0.60 eV. Within 1.5 eV of the Fermi level it is lowest (0.55) at −0.50 eV.", "The remaining notes are on the crystal's structure and ground state.", "The magnetic order is undecided, since the lowest states are too close to rank with confidence. DFT often gives a metal weak moments that the real one lacks, so this one's may not be real."]}, "run_times": {"this_property": ["Our DFT code, r²SCAN single point with density of states (18 atoms, 6×6×6 k-mesh, 11×11×11 k-mesh for the density of states, spin-polarised): 2.6 min on 16 vCPUs (AMD EPYC)."]}}